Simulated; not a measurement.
{"fragment": "SiH2", "formula": "SiH2", "face": "Rh(100)", "about": "Part of a network of reactions for the thermal atomic layer deposition of Rh on itself. The slab was cut from the crystal at rev-vdW-DF2's lattice (a = 3.811 Å), and is 7.6 Å thick, with its lowest 60% of atoms held. In rev-vdW-DF2 its surface energy is 14% above that of the lowest face that was tried, (111). In rev-vdW-DF2's tests of this slab with Cl, CO and an adatom, a finer k-mesh than the energies' moved an energy of adsorption by up to 0.01 eV (0.6%), a wider cell (where the site was the same) by 0.007 eV (0.4%), and more held layers by 0.02 eV (1.1%), where the percentages are of those energies' mean size.", "method": "Plane-wave PAW DFT. rev-vdW-DF2 made the structures and vibrations, from starts that learned potentials proposed, and r²SCAN+rVV10, optB88-vdW and RPBE are single points on those structures. optB88-vdW is close kin to rev-vdW-DF2, so their agreement shows little, and RPBE has no dispersion, so it binds large fragments too weakly. A star marks what is adsorbed. Each fragment is alone in its cell on a clean face, where a film that grows is crowded and rough. Energies are electronic, with no zero-point energy unless they say so. The slab is Rh80, with its lowest 48 atoms held, in a cell of 1.16 nm² by 22.5 Å, with a dipole correction. Its k-mesh is 2×2 shifted for structures and 3×3 for energies, which are extrapolated from a Gaussian smearing of 0.2 eV. Each energy had a search for lower electronic states. rev-vdW-DF2's also tested for a magnet, and the other methods have spin only where it found one. Free molecules and solids were relaxed in rev-vdW-DF2 too, in cells and meshes of their own, and each method has one cutoff for them and the slab. Atoms count as bonded within 1.22 times the sum of their covalent radii plus 0.1 Å, and hollows of different stacking aren't told apart. Wavenumbers are with the slab held still, so by the reduced mass the stretch of a bond to one of its atoms is too low, by up to about half where that atom is much the lighter.", "search": "The learned potential PET-MAD relaxed 32 starts, which were made by docking it at random sites. It then tried 16 changes to the lowest. Another learned potential relaxed 96 more starts. DFT relaxed 1 of the proposed structures.", "known_errors": ["Against 9 binding energies of H, O and small molecules on Ru, Rh and Ir, derived from measurements, the mean absolute error was 0.33 eV (29% of the mean size) in rev-vdW-DF2, 0.49 (43%) in r²SCAN+rVV10, 0.33 (29%) in optB88-vdW and 0.29 (25%) in RPBE. In rev-vdW-DF2, all of them were too strong. RPBE's error is mostly that of NH₃ and two alkanes, which it binds too weakly or not at all. In rev-vdW-DF2, 7 differences between them of over 0.2 eV (0.61 on average) were 25% off, and 100% had the right sign. So rev-vdW-DF2 missed our pass mark (0.2 eV and 25%, with differences under 50% off and 85% right in sign). Trends between faces are barely tested. No measured case had a halogen, a precursor or a large ligand, or was on Mo or a compound.", "A random 75 early fragments were searched again, about three times as hard and from another seed. In rev-vdW-DF2 that found a state over 0.1 eV lower (3% of a mean formation energy) in 6 of them, by at most 0.8 eV. The larger ones among them had had about 50 to 65 starts on PET-MAD, where later ones have 112."], "first_starts_that_became_something_else_on_PET-MAD": {"2 H* + Si*": 19, "SiH* + H*": 11}, "outcome": "No minimum was found in which it stays whole. In rev-vdW-DF2 the lowest of its starts relaxed to SiH* + H*.", "run_times": ["a search for a fragment's poses with the learned potential PET-MAD (83 atoms): 249 s on 16 vCPUs (Intel Xeon).", "relaxations with a learned potential, and not DFT (83 atoms): 7 s on one shared H100.", "rev-vdW-DF2 relaxation of a slab, 2 runs (80 to 83 atoms): 67 to 445 s each on 16 vCPUs (Intel Xeon).", "rev-vdW-DF2 single point on a slab, with a search for lower electronic states, 2 runs (80 atoms): 26 to 531 s each on 16 vCPUs (AMD EPYC).", "r²SCAN+rVV10 single point on a slab, with a search for lower electronic states (80 atoms): 309 s on 16 vCPUs (Intel Xeon).", "optB88-vdW single point on a slab, with a search for lower electronic states (80 atoms): 98 s on 16 vCPUs (Intel Xeon).", "RPBE single point on a slab, with a search for lower electronic states (80 atoms): 41 s on 16 vCPUs (Intel Xeon)."]}